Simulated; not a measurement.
{"formula": "PdZn8", "space_group": "I4/mmm", "property": "electric field gradients and quadrupole couplings", "method": {"name": "r²SCAN", "program": "our DFT code", "known_error": "In our tests on 74 crystals, 83 quadrupole couplings of various elements lay typically 10% from the measured ones, and within 25% four times in five, though small ones can be far off."}, "notes": ["The gradients are for atoms at rest. Vzz is the tensor's principal value of largest size. A coupling is the size of eQVzz/h, for the isotope's tabulated quadrupole moment Q (Stone, IAEA, INDC(NDS)-0833, 2021). A site's number counts its element's sites in the structure's order.", "The gradient at Pd is what is left of large parts that cancel. In our repeats of gradients over 0.3 × 10²¹ V/m² that passed our other checks, our DFT code's and VASP's sizes differed by over a quarter at 3 of 36 sites of Pd and 12 of 55 of Pt."], "caution": "Some of these results are doubtful; see the notes after them.", "values": {"sites": {"Pd": {"Vzz_1e21_V_per_m2": 1.22, "asymmetry": 0.0, "isotope": "105Pd", "quadrupole_coupling_size_MHz": 19.5, "highest_NQR_line_MHz": 5.86}, "Zn1": {"Vzz_1e21_V_per_m2": 1.02, "asymmetry": 0.19, "Vzz_axis": "at right angles to c", "isotope": "67Zn", "quadrupole_coupling_size_MHz": 3.02, "highest_NQR_line_MHz": 0.899}, "Zn2": {"Vzz_1e21_V_per_m2": 0.89, "asymmetry": 0.73, "Vzz_axis": "along c", "isotope": "67Zn", "quadrupole_coupling_size_MHz": 2.63, "highest_NQR_line_MHz": 0.728}}}, "structure": {"cell": {"a": 8.159, "c": 3.757}, "sites": [["Pd", "2a", 0, 0, 0], ["Zn", "8h", 0.3322, 0.3322, 0], ["Zn", "8i", 0.3346, 0, 0]], "relaxed_in": "r²SCAN", "starting_structure": "a calculated one from the Open Quantum Materials Database"}, "ground_state": {"method": "r²SCAN", "program": "our DFT code", "energy_above_hull_meV_per_atom": 45, "magnetic_order": "none"}, "notes_on_the_results": {"notes": ["At Pd, a coarser mesh of k-points may change the gradient by up to a quarter, or by 0.04 × 10²¹ V/m² where it is small."]}, "run_times": {"this_property": ["Our DFT code, r²SCAN single point with electric field gradients (9 atoms, 3,000 k-points): 16 s on 16 vCPUs (AMD EPYC).", "Our DFT code, r²SCAN single point with electric field gradients (9 atoms, 1,536 k-points): 35 s on 4 vCPUs (AMD EPYC).", "Together these used 6.6 vCPU-minutes."]}}